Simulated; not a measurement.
{"material": "amorphous AlYO₃ on monolayer MoS₂", "family": "amorphous insulators on monolayer channels", "design": {"channel": "MoS2", "host": "Y", "guest": "Al", "share": 0.5, "nitrogen": 0}, "what": "one periodic stack of amorphous AlYO₃ and monolayer MoS₂, with two interfaces", "formula": "Al24Mo12Y24H8O76S24", "method": "A stack is periodic, with one perfect trigonal prismatic sheet of 12 formula units between the two faces of a film of the insulator. The film was melted and quenched alone by the learned potential PET-MAD, with every mass set to 25 u, and four hydrogens on each face, which extra anions balance (two H₂O in an oxide). Restraints kept it within 21 Å, the anions apart, and each hydrogen on an anion near its face. That potential, with D3's dispersion, laid the sheet on the film and set the stack's height. Then r²SCAN+rVV10 relaxed its atoms for up to about eight steps at Γ, and r²SCAN at one other k-point lined up the sheet and the film's middle by the potentials at their atoms. The insulator's edges are medians over 6 cells of the glass alone, which PET-MAD quenched and r²SCAN relaxed. They are from PBE0 with 1/ε∞ of exact exchange, in one snapshot of PET-MAD's zero-point and 300 K vibrations. The sheet is cut from the 2H crystal, as r²SCAN+rVV10 relaxes that. Its edges are the free sheet's in HSE06, each moved as spin–orbit coupling moves r²SCAN's. The code is our DFT code, but for the crystal, the spin–orbit shifts and the glass's ε∞, which are VASP's.", "check_against_measurements": {"summary": "This method failed its check, against 20 barriers for holes by photoemission on MoS₂ and WS₂ of one or more layers. A change of insulator was 1.31 eV off (root mean square), where 0.5 was allowed and predicting no change gives 1.28. The values were 1.0 eV off, and the worst, one each of TiO₂ and ZnO, 2.5 eV. Three changes of channel on silica were 0.95 eV off, against 0.57. Six conduction edges by internal photoemission were from 0.4 eV too low to 1.4 eV too high. These figures are from before hydrogen was tethered to the anions in the melt. The channel's gap, which the barrier for electrons subtracts, is unchecked, as are the density, the permittivity and the bonds.", "properties": {}}, "caveats": ["The barriers rest on the dipoles of the film's faces, which the potential and the assumed amount of hydrogen set, and the standard errors leave that out. The potential feels no long-range field, and nothing keeps a film unpolarised. So a stack's barriers are for the film's middle, between faces whose own can differ by 2 eV. An insulator that is grown on a sheet may meet it quite differently, and its screening of the sheet's gap isn't included.", "A stack has a gap if r²SCAN gives it over 0.3 eV at its one k-point. The others are averaged in, and the mean is unsound if they are the majority.", "By our own rule, a cell is partly crystallised if its cations' strongest Bragg peak is over half a perfect crystal's. Glassy ones have 0.15 to 0.4 of it, and some lie between.", "The hybrid's gaps of these glasses can miss those of real films by about 2 eV either way. Silica's is 9.9 eV against a measured 8.9 (Afanas'ev and Stesmans, 2000).", "The quick quench leaves defects in some films, such as molecules of water, or silicon with under four anions."], "against_photoemission": "This very pair wasn't compared. In the check's Al₂O₃ on monolayer MoS₂, the insulator's conduction edge over the channel's valence edge is 0.31 eV above one group's measured value, and the barrier for holes is 0.61 eV below one group's measured value. In the check's Al₂O₃ on multilayer MoS₂, the barrier for holes is within 0.1 eV of the median of 2 series of measurements (whose values span 0.0 eV). In the check's Al₀.₅₇Hf₀.₄₃O₁.₇₂ on multilayer MoS₂, the barrier for holes is 0.18 eV below one group's measured value. In the check's Al₀.₇₁Hf₀.₂₉O₁.₆₅ on multilayer MoS₂, the barrier for holes is 0.25 eV below one group's measured value. This design may miss by another amount.", "this_stack": {"electron_barrier_ev": 2.85, "hole_barrier_ev": 1.48, "r2scan_gap_at_one_k_point_ev": 2.06}, "mean_of_all_stacks": {"electron_barrier_ev": 3.082, "hole_barrier_ev": 1.247, "percent_with_a_gap": 100.0}, "partly_crystallised": false, "strongest_bragg_peak_of_the_cations": 0.255, "closest_pair_across_without_hydrogen": {"atoms": "S–O", "angstrom": 2.76}, "hydrogens_on_no_anion": 0, "oxygens_with_two_or_more_hydrogens": 0, "quench_ps": 14.7, "structure_from_learned_potential": {"lattice_angstrom": [[11.0, 0.0, 0.0], [-5.5, 9.526, 0.0], [0.0, 0.0, 25.584]], "sites_fractional": [["Mo", 0.1799, 0.6613, 0.0603], ["S", 0.8441, 0.3271, 0.9986], ["S", 0.8446, 0.3284, 0.1201], ["Mo", 0.3448, 0.9938, 0.0599], ["S", 0.0139, 0.662, 0.9998], ["S", 0.0108, 0.6605, 0.1202], ["Mo", 0.1775, 0.1607, 0.0594], ["S", 0.8445, 0.8275, 0.998], ["S", 0.8434, 0.828, 0.1195], ["Mo", 0.3464, 0.4947, 0.0607], ["S", 0.0113, 0.1614, 0.9983], ["S", 0.0103, 0.1629, 0.119], ["Mo", 0.5111, 0.828, 0.06], ["S", 0.1822, 0.4951, 0.0005], ["S", 0.1783, 0.4937, 0.1211], ["Mo", 0.5107, 0.3263, 0.0597], ["S", 0.1783, 0.9939, 0.9988], ["S", 0.1774, 0.9941, 0.1202], ["Mo", 0.6778, 0.6618, 0.0589], ["S", 0.3446, 0.3286, 0.9993], ["S", 0.3443, 0.3265, 0.1208], ["Mo", 0.8434, 0.9943, 0.059], ["S", 0.5105, 0.6612, 0.9989], ["S", 0.5135, 0.6622, 0.1206], ["Mo", 0.6773, 0.1601, 0.06], ["S", 0.3446, 0.8274, 0.9993], ["S", 0.3452, 0.8285, 0.1211], ["Mo", 0.8448, 0.4941, 0.0591], ["S", 0.5114, 0.1592, 0.9996], ["S", 0.511, 0.1611, 0.1207], ["Mo", 0.0108, 0.8278, 0.0596], ["S", 0.6763, 0.4933, 0.9984], ["S", 0.6787, 0.4958, 0.1198], ["Mo", 0.0117, 0.3284, 0.0592], ["S", 0.6759, 0.9941, 0.9988], ["S", 0.6783, 0.9947, 0.1209], ["Al", 0.0938, 0.8148, 0.3187], ["Y", 0.6301, 0.4683, 0.8765], ["Y", 0.504, 0.3281, 0.5803], ["Y", 0.4242, 0.9051, 0.7918], ["O", 0.5027, 0.0005, 0.8644], ["Al", 0.0721, 0.7, 0.7313], ["O", 0.0401, 0.9289, 0.4581], ["O", 0.3092, 0.3216, 0.6154], ["O", 0.6848, 0.3216, 0.8487], ["O", 0.5357, 0.5438, 0.5755], ["Y", 0.0333, 0.2266, 0.7591], ["O", 0.6813, 0.5027, 0.2735], ["O", 0.274, 0.8931, 0.3242], ["Al", 0.9549, 0.4728, 0.3269], ["Y", 0.3301, 0.352, 0.3714], ["Y", 0.6284, 0.7143, 0.6296], ["O", 0.0608, 0.1607, 0.6796], ["O", 0.0818, 0.971, 0.5945], ["O", 0.446, 0.2431, 0.8923], ["O", 0.8509, 0.0838, 0.3446], ["O", 0.0786, 0.1896, 0.4058], ["O", 0.0121, 0.0373, 0.2087], ["O", 0.8547, 0.7932, 0.6554], ["O", 0.9398, 0.0464, 0.5198], ["O", 0.6639, 0.3923, 0.7384], ["O", 0.7234, 0.8364, 0.4475], ["O", 0.0102, 0.8232, 0.7613], ["O", 0.591, 0.8083, 0.3465], ["Al", 0.6088, 0.0805, 0.4163], ["Y", 0.7695, 0.3906, 0.4613], ["O", 0.8241, 0.6139, 0.459], ["O", 0.1521, 0.3407, 0.5278], ["Y", 0.8365, 0.3913, 0.7801], ["Y", 0.3314, 0.8469, 0.6513], ["Al", 0.2436, 0.2813, 0.6777], ["O", 0.4658, 0.8063, 0.2596], ["Y", 0.8, 0.8216, 0.7378], ["O", 0.3596, 0.2973, 0.4459], ["Y", 0.8741, 0.3704, 0.6481], ["O", 0.3609, 0.253, 0.7156], ["O", 0.744, 0.9442, 0.6748], ["Al", 0.5791, 0.7178, 0.4071], ["O", 0.755, 0.6289, 0.8031], ["O", 0.5876, 0.6186, 0.7173], ["O", 0.4792, 0.42, 0.8068], ["O", 0.7243, 0.8594, 0.566], ["O", 0.758, 0.8528, 0.2594], ["O", 0.9161, 0.0065, 0.7838], ["Al", 0.0023, 0.3415, 0.5481], ["Y", 0.1042, 0.6492, 0.5373], ["O", 0.856, 0.6098, 0.8895], ["Al", 0.9386, 0.7163, 0.8309], ["O", 0.3349, 0.679, 0.5296], ["O", 0.3104, 0.6545, 0.8222], ["O", 0.351, 0.5313, 0.3068], ["Y", 0.6368, 0.3151, 0.3162], ["O", 0.1116, 0.559, 0.9019], ["O", 0.1075, 0.7783, 0.6671], ["O", 0.6687, 0.3339, 0.6308], ["O", 0.3152, 0.1234, 0.5226], ["Al", 0.256, 0.0145, 0.5779], ["O", 0.5839, 0.2934, 0.5079], ["Al", 0.0559, 0.9812, 0.805], ["O", 0.0337, 0.8816, 0.8593], ["O", 0.4122, 0.7058, 0.4207], ["Al", 0.3832, 0.0556, 0.3556], ["Al", 0.8585, 0.6411, 0.3927], ["Y", 0.614, 0.6505, 0.2982], ["O", 0.4351, 0.1314, 0.7912], ["O", 0.7932, 0.1767, 0.4334], ["O", 0.7896, 0.7244, 0.3565], ["Y", 0.3822, 0.6212, 0.7318], ["Y", 0.8561, 0.7968, 0.5104], ["O", 0.5939, 0.8682, 0.7645], ["Y", 0.6795, 0.9875, 0.2886], ["Y", 0.7369, 0.0149, 0.5113], ["O", 0.5287, 0.017, 0.3545], ["O", 0.0747, 0.4784, 0.5976], ["O", 0.4099, 0.6862, 0.6487], ["O", 0.314, 0.0344, 0.4197], ["O", 0.0416, 0.7714, 0.3851], ["O", 0.6275, 0.1512, 0.2602], ["O", 0.5301, 0.9624, 0.4694], ["Y", 0.3147, 0.5097, 0.579], ["O", 0.9502, 0.4281, 0.5039], ["O", 0.2334, 0.4074, 0.7198], ["O", 0.2587, 0.7453, 0.7349], ["O", 0.027, 0.627, 0.8052], ["O", 0.7981, 0.2016, 0.7261], ["Al", 0.9436, 0.2258, 0.3878], ["Al", 0.4357, 0.1958, 0.4644], ["O", 0.0301, 0.6416, 0.2977], ["Y", 0.1487, 0.1667, 0.4869], ["Al", 0.6734, 0.0122, 0.7184], ["O", 0.0267, 0.3833, 0.8087], ["O", 0.0288, 0.3925, 0.36], ["O", 0.2131, 0.7724, 0.464], ["Al", 0.3607, 0.2434, 0.7843], ["O", 0.8251, 0.4718, 0.3714], ["O", 0.9176, 0.7292, 0.2253], ["O", 0.5096, 0.0005, 0.7049], ["Al", 0.5234, 0.1618, 0.854], ["Al", 0.8618, 0.5708, 0.2545], ["O", 0.3858, 0.093, 0.6263], ["O", 0.8623, 0.1989, 0.5821], ["O", 0.1842, 0.1599, 0.8007], ["Al", 0.9979, 0.7976, 0.6231], ["Y", 0.9235, 0.9466, 0.3785], ["O", 0.5253, 0.5478, 0.3804], ["Al", 0.1201, 0.5513, 0.8349], ["Al", 0.1582, 0.8783, 0.4357], ["Al", 0.6153, 0.5093, 0.7599], ["O", 0.8512, 0.4059, 0.2702], ["Y", 0.3699, 0.7512, 0.3388], ["Al", 0.3791, 0.7845, 0.4746], ["O", 0.0323, 0.9296, 0.3052], ["O", 0.5756, 0.2233, 0.4132], ["O", 0.9565, 0.5202, 0.7111], ["Al", 0.9281, 0.8855, 0.2458], ["Y", 0.5225, 0.2027, 0.6943], ["O", 0.9385, 0.6936, 0.5659], ["O", 0.4064, 0.2163, 0.3306], ["O", 0.2457, 0.8513, 0.5745], ["Y", 0.9239, 0.0368, 0.6156], ["H", 0.1105, 0.0982, 0.2143], ["H", 0.6861, 0.2098, 0.232], ["H", 0.2942, 0.5056, 0.2755], ["H", 0.4254, 0.817, 0.2278], ["H", 0.3554, 0.6533, 0.8544], ["H", 0.3606, 0.1917, 0.9118], ["H", 0.919, 0.6228, 0.9179], ["H", 0.0498, 0.4714, 0.9185]]}, "structure_after_r2scan": {"lattice_angstrom": [[11.0, 0.0, 0.0], [-5.5, 9.526, 0.0], [0.0, 0.0, 25.584]], "sites_fractional": [["Mo", 0.2119, 0.6919, 0.0608], ["S", 0.8774, 0.3572, 0.9997], ["S", 0.8799, 0.36, 0.1216], ["Mo", 0.3783, 0.0247, 0.0612], ["S", 0.0463, 0.6932, 0.9997], ["S", 0.0448, 0.6913, 0.1215], ["Mo", 0.2111, 0.1916, 0.061], ["S", 0.8783, 0.8584, 0.9991], ["S", 0.8769, 0.8579, 0.1208], ["Mo", 0.3792, 0.5253, 0.0619], ["S", 0.0455, 0.1919, 0.9993], ["S", 0.0447, 0.1934, 0.1211], ["Mo", 0.5453, 0.8586, 0.0612], ["S", 0.2156, 0.5265, 0.0005], ["S", 0.2113, 0.525, 0.1224], ["Mo", 0.5443, 0.3567, 0.0615], ["S", 0.2121, 0.0252, 0.9998], ["S", 0.2107, 0.0245, 0.1219], ["Mo", 0.7115, 0.6917, 0.0603], ["S", 0.3788, 0.3594, 0.0006], ["S", 0.3778, 0.3572, 0.1227], ["Mo", 0.8785, 0.0252, 0.0605], ["S", 0.544, 0.6916, 1.0], ["S", 0.5468, 0.6924, 0.1224], ["Mo", 0.712, 0.1913, 0.0616], ["S", 0.3788, 0.8586, 0.9999], ["S", 0.3781, 0.858, 0.1223], ["Mo", 0.8787, 0.5255, 0.0601], ["S", 0.5461, 0.1904, 0.0009], ["S", 0.545, 0.1908, 0.1228], ["Mo", 0.0444, 0.8582, 0.0607], ["S", 0.7077, 0.522, 0.9994], ["S", 0.7125, 0.5252, 0.1216], ["Mo", 0.0461, 0.3593, 0.0602], ["S", 0.711, 0.025, 1.0], ["S", 0.7128, 0.0248, 0.1225], ["Al", 0.0833, 0.8086, 0.3185], ["Y", 0.6275, 0.4576, 0.8758], ["Y", 0.4969, 0.3213, 0.5793], ["Y", 0.4161, 0.8955, 0.7921], ["O", 0.4904, 0.987, 0.8655], ["Al", 0.0636, 0.6916, 0.7317], ["O", 0.0277, 0.9199, 0.4572], ["O", 0.3048, 0.317, 0.6161], ["O", 0.6765, 0.307, 0.8483], ["O", 0.5287, 0.5376, 0.5744], ["Y", 0.026, 0.2172, 0.7592], ["O", 0.6699, 0.4978, 0.2717], ["O", 0.2634, 0.8865, 0.3235], ["Al", 0.943, 0.4658, 0.325], ["Y", 0.3191, 0.3457, 0.3709], ["Y", 0.6198, 0.7066, 0.6289], ["O", 0.0524, 0.1558, 0.679], ["O", 0.0769, 0.9669, 0.5955], ["O", 0.4439, 0.235, 0.8951], ["O", 0.8407, 0.0771, 0.3439], ["O", 0.0673, 0.1823, 0.4054], ["O", 0.0167, 0.0327, 0.2081], ["O", 0.8471, 0.7873, 0.6545], ["O", 0.9282, 0.0357, 0.5197], ["O", 0.6548, 0.3838, 0.7381], ["O", 0.7149, 0.8286, 0.4458], ["O", 0.9986, 0.8124, 0.7621], ["O", 0.5832, 0.8018, 0.3456], ["Al", 0.5988, 0.0714, 0.416], ["Y", 0.7601, 0.3823, 0.4598], ["O", 0.8142, 0.6056, 0.4581], ["O", 0.1416, 0.3297, 0.5285], ["Y", 0.8272, 0.3807, 0.7794], ["Y", 0.3221, 0.8374, 0.6513], ["Al", 0.2363, 0.2725, 0.6778], ["O", 0.4555, 0.8034, 0.2593], ["Y", 0.7909, 0.8137, 0.7369], ["O", 0.3491, 0.2898, 0.445], ["Y", 0.8661, 0.3627, 0.6478], ["O", 0.3492, 0.2377, 0.7158], ["O", 0.7348, 0.9358, 0.6748], ["Al", 0.5695, 0.7098, 0.406], ["O", 0.7446, 0.6175, 0.8046], ["O", 0.5793, 0.6105, 0.7181], ["O", 0.4705, 0.407, 0.8073], ["O", 0.7122, 0.8528, 0.5658], ["O", 0.7496, 0.8487, 0.2572], ["O", 0.9063, 0.9977, 0.7834], ["Al", 0.9932, 0.3344, 0.5477], ["Y", 0.0935, 0.6412, 0.5365], ["O", 0.8547, 0.5894, 0.8884], ["Al", 0.9296, 0.7052, 0.8309], ["O", 0.3228, 0.669, 0.5287], ["O", 0.3, 0.643, 0.8234], ["O", 0.3405, 0.5277, 0.307], ["Y", 0.6238, 0.3117, 0.3151], ["O", 0.0817, 0.5389, 0.9019], ["O", 0.0987, 0.7716, 0.6678], ["O", 0.6616, 0.3262, 0.6301], ["O", 0.3057, 0.1152, 0.5216], ["Al", 0.2494, 0.0079, 0.5774], ["O", 0.5746, 0.2865, 0.5064], ["Al", 0.0434, 0.9706, 0.8061], ["O", 0.0166, 0.8696, 0.8603], ["O", 0.4033, 0.6994, 0.4199], ["Al", 0.3737, 0.0486, 0.3554], ["Al", 0.8473, 0.6331, 0.3917], ["Y", 0.6028, 0.645, 0.2962], ["O", 0.4247, 0.1195, 0.7926], ["O", 0.7833, 0.1693, 0.4329], ["O", 0.7794, 0.7155, 0.3546], ["Y", 0.3738, 0.6128, 0.7313], ["Y", 0.8424, 0.7878, 0.5094], ["O", 0.5853, 0.8598, 0.7645], ["Y", 0.6701, 0.9813, 0.2881], ["Y", 0.728, 0.012, 0.5127], ["O", 0.5151, 0.0037, 0.3551], ["O", 0.0654, 0.471, 0.597], ["O", 0.4006, 0.6768, 0.6483], ["O", 0.3019, 0.0266, 0.4191], ["O", 0.0312, 0.7621, 0.3847], ["O", 0.6263, 0.1505, 0.2616], ["O", 0.5202, 0.9546, 0.4697], ["Y", 0.3059, 0.5015, 0.5784], ["O", 0.9406, 0.4203, 0.5035], ["O", 0.2286, 0.398, 0.721], ["O", 0.2501, 0.7361, 0.735], ["O", 0.0218, 0.6196, 0.8048], ["O", 0.7881, 0.1931, 0.726], ["Al", 0.9333, 0.2192, 0.3869], ["Al", 0.4255, 0.1881, 0.4632], ["O", 0.0159, 0.636, 0.2964], ["Y", 0.1373, 0.1567, 0.4859], ["Al", 0.6639, 0.0036, 0.7184], ["O", 0.0184, 0.3739, 0.8082], ["O", 0.0156, 0.385, 0.3586], ["O", 0.2031, 0.7656, 0.4638], ["Al", 0.3507, 0.2311, 0.7845], ["O", 0.8122, 0.4636, 0.3697], ["O", 0.9059, 0.7226, 0.222], ["O", 0.5, 0.9915, 0.7048], ["Al", 0.5137, 0.1494, 0.855], ["Al", 0.8505, 0.5665, 0.2533], ["O", 0.3817, 0.0882, 0.6247], ["O", 0.8526, 0.1909, 0.5813], ["O", 0.1745, 0.1487, 0.8018], ["Al", 0.9917, 0.7923, 0.6228], ["Y", 0.9086, 0.9374, 0.3786], ["O", 0.5157, 0.54, 0.3792], ["Al", 0.1102, 0.5405, 0.835], ["Al", 0.1467, 0.8701, 0.4352], ["Al", 0.6057, 0.4998, 0.7604], ["O", 0.8406, 0.4015, 0.2677], ["Y", 0.3614, 0.748, 0.3387], ["Al", 0.369, 0.7767, 0.474], ["O", 0.0194, 0.921, 0.3046], ["O", 0.5641, 0.2134, 0.4118], ["O", 0.9471, 0.5123, 0.711], ["Al", 0.9194, 0.8794, 0.2445], ["Y", 0.5151, 0.1945, 0.6932], ["O", 0.9313, 0.6896, 0.5653], ["O", 0.3951, 0.2087, 0.3301], ["O", 0.2358, 0.8429, 0.5751], ["Y", 0.9158, 0.029, 0.6151], ["H", 0.1092, 0.0946, 0.2214], ["H", 0.702, 0.2204, 0.2402], ["H", 0.283, 0.501, 0.2759], ["H", 0.4127, 0.8197, 0.2293], ["H", 0.3494, 0.642, 0.8544], ["H", 0.3512, 0.1881, 0.9099], ["H", 0.9234, 0.5712, 0.9054], ["H", 0.0404, 0.4476, 0.9177]]}, "definitions": "The barrier for holes is the channel's valence edge less the insulator's, and that for electrons is the insulator's conduction edge less the channel's. By our own rule, the glass's valence edge passes over one filled level for every 20 anions, which in oxides usually puts it 0.2 to 0.7 eV under the highest, and with nitrogen can put it further. Its conduction edge passes over up to as many empty levels that are spread over fewer than ten atoms.", "run_times": ["r²SCAN and HSE06 on the channel in our DFT code, 2 runs (3 to 12 atoms): 8 to 30 s each on 16 vCPUs (AMD EPYC, Intel Xeon).", "melt, quench and vibrations of the glass with PET-MAD, 6 runs (110 atoms): 1,494 to 2,301 s each on 4 vCPUs (AMD EPYC).", "r²SCAN relaxation of the glass in our DFT code, 6 runs (110 atoms): 90 to 662 s each on 16 vCPUs (AMD EPYC, Intel Xeon).", "levels of the glass in our DFT code, once with HSE06 and twice with dielectric-dependent PBE0, 6 runs (110 atoms): 173 to 328 s each on 16 vCPUs (AMD EPYC, Intel Xeon).", "melt and quench of the film with PET-MAD, 16 runs (132 atoms): 1,125 to 2,177 s each on 4 vCPUs (AMD EPYC, Intel Xeon).", "relaxation of the sheet on the film with PET-MAD and D3, 16 runs (168 atoms): 234 to 1,370 s each on 4 vCPUs (AMD EPYC, Intel Xeon).", "r²SCAN+rVV10 relaxation of the stack in our DFT code, 16 runs (168 atoms): 54 to 119 s each on 16 vCPUs (AMD EPYC)."]}